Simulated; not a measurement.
{"defect": "interstitial O", "place": "2.6 Å into the amorphous SiO₂ from interface 4, the lower (001) face of Si under SiO₂", "stack": "Hf₀.₅Zr₀.₅O₂/SiO₂ on Si(001)", "series": ["interstitial O in a stack of Hf₀.₅Zr₀.₅O₂/SiO₂ on Si(001), by its depth at interface 3, the second interface of SiO₂ with Hf₀.₅Zr₀.₅O₂"], "model": "The clean cell has 289 atoms and is 10.9 × 10.9 Å in the plane. It repeats 16 Å of Si, 6 Å of amorphous SiO₂, 10 Å of amorphous Hf₀.₅Zr₀.₅O₂ and 6 Å of amorphous SiO₂, with no vacuum. The cell is a periodic stack of 16 Å of Si(001), at its own r²SCAN lattice in the plane, and 10 Å of amorphous Hf₀.₅Zr₀.₅O₂, of about 7.5 g/cm³, with 6 Å of amorphous SiO₂ between them on each side. The channel's two faces have 24 Si–O and 4 Si–H bonds, and 2 Si–Si between their own atoms. The film has just enough oxygen to close every shell. The learned potentials NEP89 and PET-MAD melted the film and cooled it over about 160 ps, with restraints that kept the faces' chosen bonds, the layers and a small dipole, and kept it from crystallising. It was chosen from several such quenches for a clean gap and a weak field in the channel, in r²SCAN, as HfO₂/SiO₂ on Si(001), whose elements were then changed. r²SCAN made and undid 12 defects in it, to let it settle, and relaxed its atoms and its period. A real interface has many local structures, and this is only one model.", "method": "Plane-wave PAW DFT in our DFT code, with waves that fade out about a cutoff of 510 eV and end at 561, the one k-point (¼, ¼, ¼) and 0.01 eV of Gaussian smearing. The meta-GGA r²SCAN and the screened hybrid HSE06 each relaxed all the atoms, at a fixed lattice. The learned potential PET-MAD, which knows no charge, relaxed 120 starts near this site and proposed 27 forms. Rough neutral single points, and then the relaxed states' orbitals, suggested which charges could be stable with the Fermi level between about -1.6 and 2.7 eV on HSE06's scale below. No charge past ±4 was tried, nor past ±2 in a cell that differs from the clean one only by an O atom or an added H. r²SCAN relaxed the likeliest forms, and some that were built by rule, with the charge 0, −1 or −2. In each charge that it held, it also relaxed any new form among the lowest two that another learned potential found from those forms and 32 or more distortions. That search had two rounds, whose starts and forms are counted together, repeats included. The second had more and other distortions, and handed up to twice as many forms to r²SCAN. HSE06 relaxed the lowest of them and further starts, with the charge 0. Each charge's lowest state was then solved again, in every functional, with a free spin and a search for lower electronic states. A charge counts only if it stays at the defect. Its periodic images are removed by this study's own solution of Komsa and Pasquarello's model, with a Gaussian charge and a fitted dipole between layers of calculated permittivity, lined up at the far atoms. As a check, HSE06 relaxed each state again in a cell of twice the area, without that search. A layer's band edges are calculated apart, in the same functional on a k-mesh, and lined up by the potential at its inner atoms. They are the bulk material's, and lack a thin layer's confinement, though a monolayer's are those of the lone sheet. A crystal's have r²SCAN's shift from spin–orbit coupling, which nothing else has, and a glass's lie in the tails of its bands. No energy has vibrations or temperature.", "known_errors": "Against 10 measured levels of dangling bonds at Si and SiC under SiO₂, HSE06 was 0.58 eV off on average (28% of the gap). That failed our check, as it did no better between like cases than predicting no change. On Si its +1/0 levels were on average 0.31 eV too low (28%), and its 0/−1 levels 0.13 eV too high (12%). On SiC those of a C adatom over a second-layer C, which may not be the measured centre, were 2.01 eV too high (62%). Against 46 measured levels of main-group defects in bulk crystals, placed in the middle of such stacks' channels, HSE06 gave a value for 43, and was 0.13 eV off on average (7% of the gap). That missed our marks, but beat predicting no change between like cases. Against 24 measured levels of transition metals placed likewise, HSE06 was 0.18 eV off on average (13% of the gap). That passed our check. Against 9 measured levels in insulators, which are less surely assigned, HSE06 gave a value for 7, and was 0.54 eV off on average (8% of the insulator's calculated gap), mostly too low. That missed our marks, but beat predicting no change between like cases. Against 36 measured valence offsets at insulators, HSE06 was 0.73 eV off on average (36% of their size), mostly too low. That missed our marks, but beat predicting no change between like cases. HSE06's isotropic hyperfine couplings were a median of 22% from 9 measured ones. That missed our marks, but beat predicting no change between like cases. This stack's HSE06 barrier for holes from Si into amorphous SiO₂, as a mean over its interfaces, is 0.60 eV (13%) under the median of 4 laboratories' measurements. This stack's HSE06 barrier for electrons from the valence edge of Si into amorphous SiO₂, as a mean over its interfaces, is 0.63 eV (15%) under the median of 2 laboratories' measurements. A 4×4 k-mesh moved r²SCAN's formation energies of seven defects by up to 0.03 eV (about 1%) in a stack on Si that is 12 Å wide, and a Si vacancy's by 0.18 eV (about 5%) in one of 11 Å. The search for forms had one round unless the method says two, and it can miss a lower one, above all in a glass. After one round, a harder search put some charge over 0.1 eV lower in r²SCAN in 18 of 70 random defects, by 0.55 eV on average (19% of those formation energies) and up to 1.3. After two, a third round did so in 8 of 50 others, by 0.47 eV on average (23% of those formation energies) and up to 1.0. A state with fewer than two unpaired electrons had our DFT code's light search for lower electronic states, and its standard one lowered none of 180 such states. In 139 defects, VASP's r²SCAN levels on the same structures differed by 0.02 eV on average (0.8% of the first layer's HSE06 gap).", "notes": ["A cell of twice the area moves HSE06's energy of charge 0 by -0.20 eV, so the values aren't converged to better than that.", "Other charges were tried only in r²SCAN, which gave none that HSE06 took up. This cell can't show a shallow level.", "The defect may have further levels in its own layer's wider gap, since a charge whose orbital lies in the bands of Si can't be kept on it here."], "conventions": "Edges, levels and orbitals count from each functional's own valence edge of Si, where that layer comes nearest to the defect. A formation energy has the Fermi level there, and exchanges atoms with O₂ molecules. Atoms keep their numbers in the clean stack. The near atoms' places count from the defect's centre, with z across the layers. Each is at its periodic image nearest that, so a bond may cross the cell's edge. An IAO charge is an atom's charge in our DFT code's intrinsic atomic orbitals.", "band_edges_eV": {"HSE06": {"Si": {"valence": 0.0, "conduction": 1.13}, "amorphous Hf₀.₅Zr₀.₅O₂": {"valence": -3.29, "conduction": 2.02}, "amorphous SiO₂": {"valence": -3.81, "conduction": 3.66}}, "HISS": {"Si": {"valence": 0.0, "conduction": 1.41}, "amorphous Hf₀.₅Zr₀.₅O₂": {"valence": -3.7, "conduction": 2.41}, "amorphous SiO₂": {"valence": -4.33, "conduction": 4.21}}, "TASK": {"Si": {"valence": 0.0, "conduction": 1.0}, "amorphous Hf₀.₅Zr₀.₅O₂": {"valence": -3.05, "conduction": 1.95}, "amorphous SiO₂": {"valence": -3.6, "conduction": 4.9}}, "r²SCAN": {"Si": {"valence": 0.0, "conduction": 0.76}, "amorphous Hf₀.₅Zr₀.₅O₂": {"valence": -2.8, "conduction": 1.42}, "amorphous SiO₂": {"valence": -3.23, "conduction": 3.14}}, "G₀W₀ from HSE06, in the bulk crystal, on HSE06's scale, with no like correction to the defect's levels": {"known_error": "G₀W₀'s edges aren't shown to be better than the hybrids'. It has no vertex terms or vibrations, its gap of Si is 1.41 eV, or 26% over the 1.12 measured at room temperature, and a start from r²SCAN made seven crystals' gaps 6 to 15% narrower.", "Si": {"valence": -0.55, "conduction": 0.86}}}, "lowest held charges as the Fermi level rises through the gap of Si": {"HSE06": ["0"], "HISS": ["0"], "TASK": ["0"], "r²SCAN": ["0"]}, "charge_states": [{"charge": "0", "formation_energy_eV": {"HSE06": 0.73, "HISS": 0.68, "r²SCAN": 0.69}, "in_HSE06": {"net_spin_moment_mu_B": 0, "atoms": [{"atom": "O290", "bonds_angstrom": {"O276": 1.429, "Si243": 1.669}, "bond_angles_degrees": [110.3], "iao_charge": -0.47}, {"atom": "Si243", "bonds_angstrom": {"O194": 1.594, "O111": 1.609, "O232": 1.619, "O290": 1.669}, "bond_angles_degrees": [103.1, 106.9, 108.5, 110.1, 110.4, 117.4], "iao_charge": 1.84, "iao_charge_in_the_clean_stack": 1.84}, {"atom": "O276", "bonds_angstrom": {"O290": 1.429, "Si131": 1.656}, "bond_angles_degrees": [118.9], "iao_charge": -0.49, "iao_charge_in_the_clean_stack": -0.9}], "new_bonds_angstrom": {"Si243–O290": 1.67, "O276–O290": 1.43}, "broken_bonds_angstrom": {"Si243–O276": 2.55}, "largest_move_of_a_host_atom_angstrom": {"within 5 Å": 0.91, "beyond": 0.27}, "included_correction_for_periodic_images_eV": 0.0, "near_atoms_angstrom": {"O290": [0.0, 0.0, 0.0], "O276": [-1.34, -0.49, -0.14], "Si243": [1.05, -1.27, 0.29], "H116": [-1.23, 0.73, 1.94], "O194": [2.48, -0.59, 0.14], "O232": [0.85, -2.33, -0.91], "Si131": [-2.52, 0.56, -0.65], "O157": [1.27, 2.32, -0.86], "O111": [0.94, -2.0, 1.72], "O213": [-2.57, 2.02, -0.04], "O258": [-2.49, 0.73, -2.3], "Si6": [-1.68, 0.29, 3.27], "O191": [-0.2, 0.72, -3.63], "Si224": [1.58, -2.52, -2.31], "Zr278": [1.28, 2.21, -2.79], "Si203": [1.27, 3.57, 0.16], "O161": [-3.82, -0.23, -0.19]}}, "change of HSE06's formation energy in a cell of twice the area, eV": -0.2, "higher_forms_without_the_electronic_search": {"r²SCAN": [{"eV_higher": 0.92, "net_spin_moment_mu_B": 0, "new_bonds_angstrom": {"O157–O290": 1.46, "Si203–O290": 1.68, "Zr278–O290": 2.21}, "broken_bonds_angstrom": {"O157–Si203": 2.63}}, {"eV_higher": 1.8, "net_spin_moment_mu_B": 0, "new_bonds_angstrom": {"Hf126–O207": 2.53, "Hf170–O290": 2.07, "O186–O290": 1.45, "O191–Zr206": 2.5}, "broken_bonds_angstrom": {"Hf170–O186": 2.86, "O191–Zr278": 3.49}}]}}], "to_add_to_HSE06's_formation_energies_eV": {"with O from amorphous SiO₂ that is in equilibrium with the element Si": 4.29}, "charges_tried_and_not_held": {"r²SCAN": {"−1": "the charge or a change of bonds went elsewhere in the stack", "−2": "the charge or a change of bonds went elsewhere in the stack"}}, "agreement_of_the_functionals": {"formation_energies_of_one_sign": "1 of 1"}, "run_times": ["r²SCAN relaxation in our DFT code (289 atoms): 153 s on 16 vCPUs (AMD EPYC).", "search of the defect's forms with the learned potential PET-MAD, 2 runs (290 atoms): 924 to 1,163 s each on 16 vCPUs (AMD EPYC).", "r²SCAN single point with a search for lower states in our DFT code (289 atoms): 189 s on 32 vCPUs (AMD EPYC).", "r²SCAN rough single points on the proposed forms in our DFT code, 8 runs (290 atoms): 63 to 284 s each on 16 vCPUs (AMD EPYC 9755, Intel Xeon 6975P-C).", "r²SCAN relaxation in our DFT code, 18 runs (289 to 290 atoms): 14 to 44 s each on one H100.", "relaxations with a learned potential, and not DFT, 2 runs (290 atoms): 10 to 23 s each on one shared H100.", "r²SCAN single point with a search for lower states in our DFT code, 2 runs (290 atoms): 19 to 21 s each on one H100.", "HSE06 relaxation in our DFT code (289 atoms): 484 s on 32 vCPUs (AMD EPYC).", "HSE06 single point with a search for lower states in our DFT code (289 atoms): 1,316 s on 32 vCPUs (AMD EPYC).", "HSE06 relaxation in our DFT code, 2 runs (290 to 579 atoms): 25 to 76 s each on one H100.", "HSE06 single point with a search for lower states in our DFT code (290 atoms): 71 s on one H100.", "HISS single point with a search for lower states in our DFT code (290 atoms): 95 s on one H100.", "HISS single point with a search for lower states in our DFT code (289 atoms): 1,552 s on 32 vCPUs (AMD EPYC).", "TASK single point with a search for lower states in our DFT code (290 atoms): 20 s on one H100.", "TASK single point with a search for lower states in our DFT code (289 atoms): 173 s on 32 vCPUs (AMD EPYC).", "HSE06 relaxation in our DFT code (578 atoms): 70 s on one H200."]}